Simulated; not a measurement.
{"formula": "C36H30Cl4O2P2Ti", "space_group": "P-1", "property": "effective masses", "method": {"name": "r²SCAN+rVV10 without spin–orbit coupling or phonons, as the bare bands' conductivity masses, averaged over each edge's carriers at 300 K", "program": "The DFT code and BoltzTraP2 26.3.1"}, "notes": ["A carrier's mass is the harmonic mean over directions.", "The distance to the next band is the least at one k-point, among the states within 0.1 eV of the edge.", "A density-of-states mass gives the effective density of states at 300 K, and can lie under the conductivity mass where a band isn't parabolic.", "Values are capped at 50 mₑ. A heavier mass is only rough, and the interpolation's noise can make it far too light.", "Coordinates of k are in the reciprocal axes of the conventional cell.", "The remaining notes are on the crystal's structure and ground state.", "In a crystal of molecules, the gap in r²SCAN+rVV10 was typically 35 to 45% narrower than by G₀W₀ in our tests."], "structure": {"cell": {"a": 9.285, "b": 9.402, "c": 10.253, "alpha": 101.46, "beta": 107.2, "gamma": 94}, "sites": [["Ti", "1a", 0, 0, 0], ["H", "2i", -0.0078, 0.7957, 0.4026], ["H", "2i", 0.0298, 0.4298, 0.0969], ["H", "2i", 0.0732, 0.3367, 0.8426], ["H", "2i", 0.088, 0.0774, 0.3763], ["H", "2i", 0.1632, 0.7003, 0.5935], ["H", "2i", 0.1809, -0.0128, 0.595], ["H", "2i", 0.2701, 0.472, 0.5345], ["H", "2i", 0.2568, 0.6072, 0.9154], ["H", "2i", 0.3595, 0.8604, 0.9326], ["H", "2i", 0.3945, 0.5526, 0.2472], ["H", "2i", 0.3788, 0.3986, 0.8248], ["H", "2i", 0.3692, 0.8015, 0.33], ["H", "2i", 0.4112, 0.0899, 0.1385], ["H", "2i", 0.4494, 0.0512, 0.742], ["H", "2i", 0.4615, 0.7034, 0.542], ["C", "2i", 0.0014, 0.6198, 0.2387], ["C", "2i", 0.0394, 0.6954, 0.3782], ["C", "2i", 0.0607, 0.4913, 0.205], ["C", "2i", 0.1356, 0.6426, 0.4846], ["C", "2i", 0.1593, 0.4389, 0.3116], ["C", "2i", 0.1961, 0.5141, 0.4516], ["C", "2i", 0.2055, 0.1072, 0.4434], ["C", "2i", 0.258, 0.0551, 0.564], ["C", "2i", 0.3065, 0.197, 0.4068], ["C", "2i", 0.3557, 0.627, 0.8826], ["C", "2i", 0.3905, 0.3184, 0.1991], ["C", "2i", 0.41, 0.0909, 0.6471], ["C", "2i", 0.4143, 0.7709, 0.8933], ["C", "2i", 0.4238, 0.5105, 0.832], ["C", "2i", 0.4485, 0.4624, 0.2084], ["C", "2i", 0.4596, 0.2299, 0.4883], ["C", "2i", 0.459, 0.2014, 0.1476], ["C", "2i", 0.4886, 0.8242, 0.392], ["P", "2i", 0.235, 0.2754, 0.2597], ["O", "2i", 0.1067, 0.1703, 0.1453], ["Cl", "2i", 0.1487, 0.0549, 0.8613], ["Cl", "2i", 0.1794, 0.8575, 0.1013]], "relaxed_in": "r²SCAN+rVV10", "starting_structure": "a measured one from the Crystallography Open Database"}, "values": {"electron_mass_mₑ": "over 50", "electron_masses_by_direction_mₑ": {"at 4° from a": "over 50", "at 17° from [01−1]": "over 50", "at 24° from [011]": "over 50"}, "electron_density_of_states_mass_mₑ": 19, "effective_density_of_conduction_states_at_300_K_per_cm3": 2e+21, "conduction_bottom_at": "zone-boundary point k = (0, 0.5, 0)", "distance_to_the_next_conduction_band_eV": 0.12, "hole_mass_mₑ": 18, "hole_masses_by_direction_mₑ": {"at 4° from a": 7.8, "at 8° from b": 33, "at 5° from the normal to the ab plane": "over 50"}, "hole_density_of_states_mass_mₑ": 9.6, "effective_density_of_valence_states_at_300_K_per_cm3": 7.5e+20, "valence_top_at": "zone-boundary point k = (0.5, 0, −0.5)", "distance_to_the_next_valence_band_eV": 0.05}, "ground_state": {"method": "r²SCAN+rVV10", "program": "dft", "energy_above_hull_meV_per_atom": 142, "magnetic_order": "none"}, "notes_on_the_results": {"notes": ["The conduction band comes within 0.02 eV of its bottom at the zone-boundary point k = (0.5, 0, −0.5) too.", "Electrons, whose edge lies at the zone-boundary point k = (0, 0.5, 0): 660 mₑ at 4° from a, 3000 at 17° from [01−1] and 5700 at 24° from [011], with a harmonic mean of 1500. Their band comes within 0.02 eV of that edge at the zone-boundary point k = (0.5, 0, −0.5), where the gap counts as direct. Their density-of-states mass, with all bands and valleys, is 18.6 mₑ. At the edge's own wavevector, the next band lies 0.14 eV higher. Among the states within 0.1 eV of the edge, that vertical distance falls to about 0.12 eV.", "Holes, whose edge lies at the zone-boundary point k = (0.5, 0, −0.5): 7.84 mₑ at 4° from a, 33.3 at 8° from b and 150 at 5° from the normal to the ab plane, with a harmonic mean of 18.3. Their density-of-states mass, with all bands and valleys, is 9.62 mₑ. At the edge's own wavevector, the next band lies 0.18 eV lower. Among the states within 0.1 eV of the edge, that vertical distance falls to about 0.05 eV.", "The remaining notes are on the crystal's structure and ground state.", "Its volume ends 5% smaller than in the measured structure from which it began. The calculation leaves out thermal and zero-point expansion."], "on_the_method": {"known_error": "We have no test on crystals of molecules or on bands as narrow as its electrons' and holes', whose masses depend strongly on the functional, and whose real carriers often hop as small polarons."}}, "run_times": {"this_property": ["r²SCAN+rVV10 single point with band energies, 5 runs (75 atoms, 18 k-points): from 23 s (bands at 1 k-point) to 2.5 min (bands at 320 k-points) on 16 vCPUs (Intel Xeon), summing to 8.0 min.", "BoltzTraP2, band interpolation and Boltzmann transport (75 atoms, 11 bands, 187 irreducible k-points): 4 s on 4 vCPUs (AMD EPYC).", "Together these used 2.1 vCPU-hours."]}}